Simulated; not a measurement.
{"material": "amorphous In₆₉Zn₃₁ oxide", "nominal_atomic_percent": {"In": 29.42, "O": 57.36, "Zn": 13.22}, "how_its_cells_were_made": "The learned potential PET-MAD-S 1.6 cooled 6 melts of about 102 atoms (starting temperature 2900 to 3300 K) at 68 to 210 K/ps, with its pressure corrected to DFT's, to 45% of their starting temperature, and then to 300 K in a few ps. VASP, in r²SCAN+rVV10 without spin, then relaxed each glass's atoms and volume at 0 K. Springs kept the hot anions from pairing. So fast a quench leaves more disorder than a real glass has, and the composition may really crystallise or unmix.", "cells": 6, "density": {"method": "The volume that VASP's r²SCAN+rVV10 gave after the learned potential's quench.", "known_error": "It was 4% from the measured density (root mean square) in 45 oxide glasses and dense films.", "g_per_cm3": 6.63}, "thermal_conductivity": {"method": "Calculated by the harmonic theory of Allen and Feldman, in r²SCAN+rVV10 without spin, by our plane-wave PAW DFT code. That relaxed each cell's atoms again at its volume, to 0.003 eV/Å, and found its force constants by perturbation theory, at 500 eV and Γ. They were interpolated to 4×4×4 wavevectors, with the long-ranged forces of the Born charges. A mode's diffusivity sums its couplings to the others by the heat flux, and we gave that sum's delta function a Gaussian's standard deviation of 0.93 to 0.96 meV, which is four spacings of the lower half of the modes. The modes have Bose–Einstein statistics, and the structure is frozen at every temperature. Anharmonicity, the long free paths of sound waves, any electrons' heat and a film's interfaces are left out.", "known_error": "It usually reads low, and it failed its check on films. For about 55 bulk oxide glasses at room temperature, it gave a median 0.8 of the measured value, and 0.65 to 1.1 for eight in ten. About a quarter of those were measured as diffusivities, which we multiplied by our own heat capacities. For 19 oxide and nitride films the median was 0.8 too, but that range was 0.5 to 1.6, and it predicted the changes between one laboratory's films no better than assuming none. In–Zn and In–Ga–Zn oxides read 0.45 to 0.75, and no oxide of Hf or Zr could be checked. Other temperatures are nearly unchecked, and the cold values can be much lower still, as Si₃N₄'s was at 100 K.", "numerical_tests": "In tests on three to fourteen oxide cells each, other k-points, a higher cutoff or HSE06 moved the value at 300 K by under 2%. Twice the atoms moved Al₂O₃'s by 2%, and SiO₂'s by −1 ± 8%. VASP's force constants, with our own sum, agreed within 3% in two cells.", "cautions": ["Some of these results are doubtful; see the notes after them."], "at_300_k_w_per_m_k": 0.826, "its_standard_error_over_the_cells": 0.02, "by_cell_at_300_k_w_per_m_k": {"1": 0.796, "2": 0.823, "3": 0.883, "4": 0.817, "5": 0.767, "6": 0.87}, "thermal_diffusivity_at_300_k_mm2_per_s": 0.32, "by_temperature_w_per_m_k": {"100 K": 0.47, "150 K": 0.616, "200 K": 0.715, "250 K": 0.781, "300 K": 0.826, "400 K": 0.879, "500 K": 0.907, "600 K": 0.923}, "notes_on_the_results": {"cautions": ["In cell 1, the Bragg reflections are near or over our limit for a glass, so there may be some crystalline order.", "In cell 1, some interpolated modes away from Γ are imaginary, and are left out."]}}, "minimum_thermal_conductivity": {"method": "Cahill and Pohl's formula, for comparison, with the speeds of sound from Voigt's averages of VASP's r²SCAN+rVV10 elastic constants. For those a learned potential proposed how the ions follow a strain.", "known_error": "For about 75 oxides and nitrides, the value at 300 K was a median 1.0 times the measured one, and 0.7 to 1.6 for eight in ten. Such cells' Young's moduli average about a fifth under the measured ones, so the speeds are probably a tenth low.", "longitudinal_and_transverse_speeds_km_per_s": [4.97, 2.47], "at_300_k_w_per_m_k": 0.9, "at_high_temperature_w_per_m_k": 1.0}, "thermodynamics": {"method": "Our harmonic sums over the same r²SCAN+rVV10 modes of our DFT code, at constant volume.", "known_error": "They weren't checked against measurements. They leave out anharmonicity, expansion, the glass transition and the configurational entropy.", "heat_capacity_j_per_g_k": {"100 K": 0.18, "150 K": 0.259, "200 K": 0.318, "250 K": 0.36, "300 K": 0.389, "400 K": 0.424, "500 K": 0.443, "600 K": 0.455}, "vibrational_entropy_at_300_k_j_per_k_and_mole_of_atoms": 22.9, "zero_point_energy_mev_per_atom": 58.5}, "vibrations": {"method": "Our sums over the same harmonic r²SCAN+rVV10 modes and Allen–Feldman diffusivities of our DFT code, with the cells pooled. A participation ratio is 1 where all atoms share a mode's energy equally.", "known_error": "They weren't checked against measurements. In four cells of various glasses, VASP's wavenumbers agreed within about 5 cm⁻¹ (root mean square). So small a cell describes the lowest band poorly, and overstates a localised mode's participation ratio.", "columns": ["per cent of the modes", "their mean diffusivity in mm²/s", "per cent of the conductivity at 300 K", "their mean participation ratio at Γ", "per cent of the infrared intensity at Γ, by the Born charges of every cell"], "by_wavenumber_per_cm": {"0 to 50": [2.0, 0.818, 6.5, 0.15, 0.3], "50 to 100": [10.3, 0.455, 17.9, 0.29, 1.3], "100 to 150": [13.2, 0.402, 20.0, 0.32, 2.1], "150 to 200": [9.9, 0.391, 14.2, 0.35, 3.7], "200 to 250": [8.7, 0.253, 7.8, 0.36, 5.7], "250 to 300": [6.9, 0.187, 4.3, 0.32, 10.2], "300 to 350": [7.1, 0.239, 5.4, 0.29, 17.1], "350 to 400": [7.2, 0.284, 6.1, 0.28, 19.9], "400 to 450": [7.0, 0.288, 5.6, 0.28, 15.5], "450 to 500": [7.0, 0.263, 4.7, 0.28, 10.1], "500 to 550": [7.0, 0.231, 3.8, 0.26, 5.9], "550 to 600": [6.1, 0.185, 2.4, 0.22, 3.8], "600 to 650": [4.8, 0.117, 1.1, 0.13, 2.9], "650 to 700": [2.6, 0.048, 0.2, 0.05, 1.2], "700 to 750": [0.2, 0.009, 0.0, 0.02, 0.1]}}, "dielectric_response": {"method": "Perturbation theory in r²SCAN+rVV10 by our DFT code, on a shifted 2×2×2 mesh, with the ions' part from the harmonic modes at Γ. One soft mode can dominate that part in a cell, so these are medians over every cell.", "known_error": "These weren't themselves checked against measurements. In 356 oxide cells both constants were a median 2% above those of a method in VASP, whose static constant erred by about 25% against measured oxides. That one was 1.6 to 1.8 times too high for five of nine films with much La or Zr, and only 0.4 to 0.6 of the four highest measured constants, those of Nb₂O₅, SrTa₂O₆, LaLuO₃ and a bismuth borate.", "electronic_dielectric_constant": 4.57, "static_dielectric_constant": 16.1, "mean_born_charges_e": {"In": 3.24, "O": -2.16, "Zn": 2.14}}, "notes_on_the_results": {"remarks": ["3 of the 6 melts showed Bragg peaks at first, and ended amorphous only when cooled again, faster."]}, "run_times": ["r²SCAN+rVV10 relaxation, perturbation theory with a field and Allen–Feldman sums in our DFT code, 6 runs (101 to 103 atoms): 683 to 843 s each on 16 vCPUs (AMD EPYC)."]}